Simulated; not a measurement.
{"formula": "Ag2ZnSnS4", "space_group": "I-42m", "property": "dielectric response", "method": {"name": "r²SCAN perturbation theory, at 0 K", "program": "dft", "known_error": "In our tests against measurements, in r²SCAN, electronic permittivities over 5, in transition metals' compounds, were typically 16% too high (12 crystals), and static ones under 20 in those compounds were 13% off (10, mostly measured at room temperature)."}, "notes": ["In our tests on crystals that have gaps under 1.5 eV and no Pb or Bi, the electronic permittivity was up to 40% off.", "The indices and the reflectance, at normal incidence, hold well below the gap and above the vibrations, and the polarisability is by Clausius and Mossotti's relation. A single permittivity is a mean over directions, and the single index and the reflectance follow from the mean electronic permittivity. The principal indices are listed lowest first, and the birefringence is their spread.", "Tensors have x along a and y in the plane of a and b, and a Born tensor is that of the atom at its site's listed position, with a row for each direction of the field.", "The listed frequencies are harmonic, at Γ and transverse, with each degenerate set given once. Stability away from Γ wasn't calculated.", "The static permittivity is for a cell that keeps its shape, so it leaves out any part from a piezoelectric strain.", "The values leave out spin–orbit coupling.", "The remaining notes are on the crystal's structure and ground state.", "A real form can lie above another if it is made at high pressure or temperature. DFT can also misrank two forms, as r²SCAN puts rutile above anatase, and hcp Co above bcc.", "r²SCAN puts Cu's and Ag's filled d levels too high, so such a compound's gap is typically 0.6 to 1.1 eV too narrow, and can close."], "caution": "The crystal's structure or ground state is in some doubt; see the notes after the results.", "structure": {"cell": {"a": 5.48, "c": 12.211}, "sites": [["Ag", "4d", 0, 0.5, 0.25], ["Zn", "2a", 0, 0, 0], ["Sn", "2b", 0, 0, 0.5], ["S", "8i", 0.2443, 0.2443, 0.1145]], "relaxed_in": "r²SCAN", "starting_structure": "a calculated one from the Materials Project"}, "values": {"static_permittivity": 9.79, "electronic_permittivity": 6.91, "ionic_permittivity": 2.87, "refractive_index": 2.63, "principal_refractive_indices": [2.609, 2.609, 2.669], "birefringence": 0.059, "reflectance_below_the_gap": 0.202, "electronic_polarisability_Å3_per_formula_unit": 29.0, "static_permittivity_tensor": [[10.3, 0, 0], [0, 10.3, 0], [0, 0, 8.82]], "electronic_permittivity_tensor": [[6.81, 0, 0], [0, 6.81, 0], [0, 0, 7.12]], "born_charges_e": [{"site": "Ag", "mean": 1.12, "tensor": [[1.06, 0.06, 0], [-0.06, 1.06, 0], [0, 0, 1.23]]}, {"site": "Zn", "mean": 2.08, "tensor": [[2.37, 0, 0], [0, 2.37, 0], [0, 0, 1.52]]}, {"site": "Sn", "mean": 3.14, "tensor": [[3.3, 0, 0], [0, 3.3, 0], [0, 0, 2.82]]}, {"site": "S", "mean": -1.87, "tensor": [[-1.95, -0.67, 0.12], [-0.67, -1.95, 0.12], [0.21, 0.21, -1.7]]}], "infrared_active_frequencies_cm-1": [44, 55, 88, 137, 148, 187, 267, 287, 321, 338], "permittivity_that_each_adds": [0.02, 0.01, 0.0, 0.12, 0.13, 1.19, 0.41, 0.27, 0.55, 0.18], "other_optical_frequencies_cm-1": [55, 230, 271, 290, 323], "highest_polar_longitudinal_frequency_cm-1": 354}, "ground_state": {"method": "r²SCAN", "program": "dft", "energy_above_hull_meV_per_atom": 20, "magnetic_order": "none"}, "notes_on_the_results": {"notes": ["Of the 2.87 that the ions add to the mean permittivity, 1.19 comes from the vibration at 187 cm⁻¹ (kinetic energy 84% S and 10% Ag), 0.55 from that at 321 cm⁻¹ (80% S and 20% Sn) and 0.41 from that at 267 cm⁻¹ (84% S and 15% Zn). The lowest vibration that adds 0.1 or more is at 137 cm⁻¹ (58% Ag, 17% Zn, 14% Sn and 11% S), and adds 0.12. The polar vibrations' mean frequency, weighted by what each adds and taken over inverse squares, is 214 cm⁻¹. That leaves out those under 137 cm⁻¹, which together add only 0.02.", "The lowest optical vibration's kinetic energy is 50% Ag, 20% Sn, 19% Zn and 12% S, and the highest one's 80% S and 20% Sn.", "The remaining notes are on the crystal's structure and ground state.", "The crystal lies 20 meV per atom above another structure of this formula, one from Alexandria in space group I-4."]}, "run_times": {"this_property": ["r²SCAN DFPT Γ-point phonons, permittivity and Born charges with their ground state (8 atoms, 200 k-points, 960-point k-mesh for the field's response in a reduced basis): 5.9 min on 16 vCPUs (AMD EPYC)."]}}